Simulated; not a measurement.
{"formula": "PdSe2", "space_group": "Pa-3", "property": "Raman spectrum", "method": {"name": "harmonic modes at Γ, from force constants by perturbation theory in r²SCAN", "program": "The DFT code, with our own scripts for the modes and their symmetries", "known_error": "In our tests on 8 metals, half of 23 measured Raman lines were met within 2.1%, but three were 13 to 15% off."}, "notes": ["Only a few kinds of bond are examined in naming a mode's motion, so it may also stretch others.", "The lines' areas aren't calculated.", "The k-points can move a metal's low modes far: in our tests a denser mesh raised one by half in one metal, and made a large imaginary one real in another."], "caution": "Some of these results are doubtful; see the notes after them.", "values": {"lines_allowed_by_symmetry": 5, "strongest_line_cm-1": null, "strongest_line_percent_of_area": null, "strongest_line_efficiency_1e-9_per_cm_per_sr": null, "total_efficiency_1e-9_per_cm_per_sr": null, "lines": [{"frequency_cm-1": 124, "symmetry": "Tg", "kinetic_energy_and_motion": "Se 100%"}, {"frequency_cm-1": 134, "symmetry": "Eg", "kinetic_energy_and_motion": "Se 100%"}, {"frequency_cm-1": 168, "symmetry": "Tg", "kinetic_energy_and_motion": "Se 100%"}, {"frequency_cm-1": 214, "symmetry": "Ag", "kinetic_energy_and_motion": "Se 100%; stretches Se–Se"}, {"frequency_cm-1": 230, "symmetry": "Tg", "kinetic_energy_and_motion": "Se 100%; stretches Se–Se"}], "optical_modes_by_where_symmetry_allows_them": {"Raman": "Ag + Eg + 3Tg", "infrared": "5Tu", "neither Raman nor infrared": "2Au + 2Eu"}}, "structure": {"cell": {"a": 6.237}, "sites": [["Pd", "4a", 0, 0, 0], ["Se", "8c", 0.3893, 0.3893, 0.3893]], "relaxed_in": "r²SCAN", "starting_structure": "a calculated one from the Materials Cloud three-dimensional crystals database, as copied in the data set Massive Atomic Diversity"}, "ground_state": {"method": "r²SCAN", "program": "dft", "energy_above_hull_meV_per_atom": 43, "magnetic_order": "none"}, "notes_on_the_results": {"notes": ["In r²SCAN the crystal has no gap, so any laser would be in resonance.", "A separate calculation of its harmonic spectrum, by frozen waves, found no imaginary mode at its own wavevectors.", "The remaining notes are on the crystal's structure and ground state.", "The crystal lies 43 meV per atom above another structure of this formula, a measured one (COD 1539273) in space group Pbca."]}, "run_times": {"this_property": ["r²SCAN DFPT Γ-point phonons with their ground state (12 atoms, 432 k-points): 12 min on 16 vCPUs (AMD EPYC)."]}}